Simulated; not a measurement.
{"formula": "AgIn5S8", "space_group": "F-43m", "property": "electronic permittivity and Born charges", "method": {"name": "HSE06 perturbation theory, with the ions held, on the structure from r²SCAN", "program": "dft", "known_error": "In our tests of HSE06 on 19 crystals without moments, the electronic permittivity was typically 2% from the measured one, and at worst 35% too low."}, "notes": ["The indices and the reflectance, at normal incidence, hold well below the gap and above the vibrations, and the polarisability is by Clausius and Mossotti's relation.", "Tensors have x along a and y in the plane of a and b, and a Born tensor is that of the atom at its site's listed position, with a row for each direction of the field. An element's sites are numbered in the structure's order.", "The structure's stability wasn't tested in HSE06.", "The remaining notes are on the crystal's structure and ground state.", "r²SCAN puts Cu's and Ag's filled d levels too high, so such a compound's gap is typically 0.6 to 1.1 eV too narrow, and can close."], "caution": "Some of these results are doubtful; see the notes after them.", "structure": {"cell": {"a": 10.882}, "sites": [["Ag", "4a", 0, 0, 0], ["In", "4c", 0.25, 0.25, 0.25], ["In", "16e", 0.6309, 0.6309, 0.6309], ["S", "16e", 0.3839, 0.3839, 0.3839], ["S", "16e", 0.8676, 0.8676, 0.8676]], "relaxed_in": "r²SCAN", "starting_structure": "a calculated one from the Materials Project"}, "values": {"electronic_permittivity": 6.58, "refractive_index": 2.57, "principal_refractive_indices": [2.565, 2.565, 2.565], "birefringence": 0.0, "reflectance_below_the_gap": 0.193, "electronic_polarisability_Å3_per_formula_unit": 50.0, "electronic_permittivity_tensor": [[6.58, 0, 0], [0, 6.58, 0], [0, 0, 6.58]], "born_charges_e": [{"site": "Ag", "mean": 0.98}, {"site": "In1", "mean": 3.47}, {"site": "In2", "mean": 3.5, "tensor": [[3.5, 0.36, 0.36], [0.36, 3.5, 0.36], [0.36, 0.36, 3.5]]}, {"site": "S1", "mean": -2.54, "tensor": [[-2.54, -0.44, -0.44], [-0.44, -2.54, -0.44], [-0.44, -0.44, -2.54]]}, {"site": "S2", "mean": -2.08, "tensor": [[-2.08, 0.02, 0.02], [0.02, -2.08, 0.02], [0.02, 0.02, -2.08]]}]}, "ground_state": {"method": "r²SCAN", "program": "dft", "energy_above_hull_meV_per_atom": 0, "magnetic_order": "none"}, "notes_on_the_results": {"notes": ["The DFT code puts the error of ε∞ from its k-points at 0.12, or 1.8% of its mean, which is within the 5% that we allow.", "Where the gap without exact exchange is narrow or closed, as it is here, HSE06's electronic permittivity can be far off.", "The remaining notes are on the crystal's structure and ground state.", "Learned potentials relaxed some other structures of this formula and put them higher, and DFT didn't calculate them, so one may still be lower."]}, "run_times": {"this_property": ["HSE06 single point (14 atoms, 3×3×3 k-mesh): 16 s on 16 vCPUs (AMD EPYC).", "HSE06 DFPT permittivity and Born charges with their ground state (14 atoms, 3×3×3 k-mesh, 6×6×6 k-mesh for the field's response in a reduced basis, 2×2×2 k-mesh for the exact exchange in that response): 6.7 min on 32 vCPUs (Intel Xeon).", "Together these used 3.6 vCPU-hours."]}}